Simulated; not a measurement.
{"material": "amorphous SiO₂/largely crystalline HfO₂ with an oxide layer of 75% Al and 25% V", "family": "dipole layers between amorphous silica and largely crystalline hafnia", "design": {"dopant": "V", "codopant": "Al", "share": 75}, "added_cations_1e14_per_cm2": {"Al": 5.44, "V": 1.81}, "method": "Learned potentials made this structure. NEP89 quenched the two films, and PET-MAD relaxed them, and then, with every mass set to 25 u, melted the middle of the stack at 5000 K, held it at 3200 K for 4.5 ps, cooled it to 1400 K in 9 ps and then to 100 K, and relaxed it. r²SCAN at 500 eV (PAW, Γ point, dipole correction) then relaxed it for up to 12 steps, towards 0.12 eV/Å. Atoms tagged 0 stayed where the potentials put them, and those tagged 2 moved as one body. The undoped stacks' and crystalline oxides' values were calculated beforehand in the DFT code, with the same PAW files. A threshold shift is the vacuum step of a blank, which is the same stack with a layer of HfO₂, less this stack's.", "check_against_measurements": "This method missed its check: for six elements, differences between mean shifts were 0.32 V off, where 0.25 was allowed and predicting no change gives 0.44. That supports a large change's direction, and not its size. The other quantities are unchecked. Measured with Al alone, in other stacks: +40 mV for each 10¹⁴/cm² (Suarez-Segovia et al., IEEE Electron Device Letters), and +0.12 V for 0.56 nm of its oxide (Zheng et al., IEEE Transactions on Electron Devices, 2022). No measured shift was compared for V.", "limits": "There is no silicon channel, gate metal or fixed charge, and the layer was put at the interface by hand. The potentials have no explicit long-range electrostatics. PET-MAD's energies favour large dipoles more than r²SCAN's do, so it probably exaggerates differences between layers. The slab's free faces can set its gap. The melt's height is fixed by an assumed volume for each oxide, which the added thickness mostly repeats.", "note": "This is one small glass. Its step scatters from glass to glass by 0.6 to 1.2 V, depending on the layer, so only the mean of many is a prediction. A state's shares are as the DFT code divides it among the atoms, and another division would give other shares.", "zero_of_the_shifts": "The blank only adds HfO₂ to HfO₂, which should shift nothing, yet its vacuum step lies 0.26 ± 0.05 V from that of the stack with no layer, for an unknown cause. So the zero of these shifts is unsure by about that much, and those from the blank were mostly more negative than the measured ones.", "threshold_shift_of_all_cells_V": {"mean": 0.284, "standard_error": 0.077, "cells": 127, "mean_from_the_stack_with_no_layer": 0.555}, "r2SCAN": {"vacuum_step_hafnia_less_silica_eV": -0.906, "slab_gap_eV": 1.751, "highest_filled_state_shares": {"Si": 0.0, "O": 0.94, "Hf": 0.06, "Al": 0.0, "V": 0.0}, "lowest_empty_state_shares": {"Si": 0.0, "O": 0.28, "Hf": 0.03, "Al": 0.0, "V": 0.69}, "threshold_shift_V": -0.622, "largest_force_left_eV_per_angstrom": 0.404, "dopants": {"Al": {"effective_coordination_number": 3.85, "oxygen_bond_angstrom": 1.787, "share_of_its_oxygens_on_Si": 0.35, "share_of_its_oxygens_on_Hf": 0.4}, "V": {"effective_coordination_number": 3.83, "oxygen_bond_angstrom": 1.732, "share_of_its_oxygens_on_Si": 0.0, "share_of_its_oxygens_on_Hf": 0.62}}, "Si_O_Si_bridges": 44, "oxygens_on_one_Si": 8, "O_O_bonds": 0}, "structure_from_the_learned_potentials": {"cell_angstrom": [10.5, 10.5, 29.0], "elements": "Si O O O O O O O O O Si O Si O O Si Si Si O O O O Si O O O O O Si O O Si O O O Si Si O O O O O O O O Si O Si O O Si Si Si O Si Si Si Si O O Si O O Si O O O Si O O Si O O O Hf Hf Hf O O Hf Hf O O O O Hf O O O Hf O O Hf O O O Hf O O Hf Hf Hf O Hf O O O O Hf O Hf O O O Hf Hf O O O O Hf O Hf O Hf O O O O Hf O O O O O O O Hf O O O O Hf Hf O Al O O O Al O V V Al Al O O O O O O O O O Al Al", "tags": "1011111110001011000010010010010011111100010010001011111110001100110001112112111111112222111212121212212112212222211121222121221212221121112112221111111111111111111111", "positions_angstrom": [[6.79, 4.644, 11.984], [1.604, 3.578, 8.882], [8.889, 1.644, 9.933], [10.452, 3.193, 10.992], [7.716, 5.945, 12.271], [8.092, 9.765, 10.142], [6.61, 0.647, 12.148], [5.815, 4.804, 10.676], [5.575, 9.189, 10.705], [5.848, 6.997, 9.245], [1.526, 3.075, 7.349], [8.261, 9.441, 5.618], [9.055, 2.435, 11.342], [1.726, 1.472, 7.284], [9.905, 7.328, 12.186], [0.718, 8.27, 12.125], [8.939, 3.014, 6.264], [4.393, 4.19, 7.291], [9.164, 0.213, 7.741], [5.529, 4.785, 6.233], [4.327, 0.846, 10.977], [5.599, 0.946, 6.446], [9.341, 0.075, 6.123], [0.794, 9.302, 13.363], [7.541, 5.536, 7.802], [2.897, 3.779, 6.685], [4.778, 10.4, 13.71], [0.413, 10.182, 5.861], [8.28, 0.438, 9.061], [4.51, 7.057, 13.267], [4.138, 5.215, 8.524], [7.196, 8.347, 6.25], [1.974, 7.28, 12.274], [7.559, 8.506, 12.205], [1.276, 1.017, 9.89], [1.346, 9.265, 14.905], [1.492, 9.891, 9.713], [4.316, 2.389, 13.006], [1.435, 9.415, 8.101], [3.192, 10.084, 6.213], [8.231, 4.339, 5.561], [6.476, 7.612, 14.905], [5.116, 2.912, 7.987], [6.744, 0.899, 8.776], [8.383, 6.949, 10.01], [7.1, 5.345, 6.242], [7.702, 2.66, 7.288], [7.386, 6.855, 8.746], [2.917, 9.364, 10.274], [7.171, 6.848, 5.562], [1.298, 2.642, 10.247], [4.886, 5.832, 9.815], [4.928, 0.972, 12.488], [7.786, 3.417, 11.628], [4.36, 10.009, 10.044], [8.418, 7.216, 11.622], [6.973, 9.71, 11.312], [1.708, 10.411, 6.845], [7.702, 8.119, 7.779], [9.097, 1.572, 5.472], [2.954, 3.35, 12.813], [3.22, 4.929, 12.694], [4.488, 10.1, 8.442], [6.295, 1.896, 7.585], [0.506, 9.074, 10.701], [9.172, 1.517, 12.664], [5.653, 8.899, 6.268], [4.717, 10.113, 6.833], [10.487, 3.394, 6.775], [2.424, 2.873, 11.362], [3.375, 6.487, 12.281], [3.788, 6.532, 10.72], [4.67, 5.736, 23.528], [8.916, 5.682, 19.531], [2.711, 6.544, 16.418], [6.108, 9.239, 22.001], [10.326, 2.047, 18.03], [10.494, 2.54, 16.134], [1.159, 5.266, 16.214], [7.85, 0.34, 19.388], [2.462, 7.535, 19.395], [8.895, 9.006, 19.369], [6.283, 2.42, 19.865], [3.173, 5.678, 18.628], [2.228, 5.738, 23.476], [0.858, 2.238, 21.996], [9.92, 9.238, 23.527], [4.994, 0.489, 21.71], [1.073, 5.838, 19.912], [5.053, 2.009, 18.333], [6.395, 9.133, 19.863], [10.242, 7.488, 21.713], [5.063, 9.2, 18.133], [4.995, 7.487, 21.714], [3.572, 2.297, 19.609], [10.244, 3.989, 21.712], [10.372, 9.287, 17.868], [2.228, 2.238, 23.469], [1.11, 9.197, 19.772], [8.774, 3.986, 23.105], [6.111, 2.238, 22.006], [7.62, 4.058, 19.397], [9.92, 5.737, 23.527], [7.63, 7.381, 19.378], [3.566, 7.915, 17.634], [4.994, 3.987, 21.713], [2.27, 0.486, 21.514], [4.667, 2.08, 15.77], [0.859, 5.739, 22.001], [2.228, 9.242, 23.474], [3.522, 3.986, 23.102], [7.479, 2.241, 23.483], [7.522, 3.983, 21.52], [5.973, 4.61, 13.363], [2.322, 4.026, 19.403], [10.344, 5.74, 18.073], [7.522, 0.493, 21.521], [1.075, 2.074, 19.871], [7.521, 7.488, 21.52], [4.669, 9.237, 23.525], [3.522, 0.486, 23.099], [7.486, 10.263, 14.619], [6.108, 5.737, 22.003], [3.681, 9.272, 19.695], [3.523, 7.486, 23.103], [7.478, 9.241, 23.474], [6.313, 0.465, 18.116], [2.272, 3.989, 21.515], [8.76, 2.292, 19.416], [8.773, 7.487, 23.103], [9.922, 2.236, 23.524], [10.242, 0.487, 21.709], [4.352, 5.403, 15.556], [8.685, 4.156, 17.426], [4.669, 2.235, 23.528], [3.756, 0.494, 17.713], [1.093, 0.428, 17.904], [2.423, 0.447, 19.416], [7.479, 5.739, 23.476], [9.074, 0.396, 17.768], [6.404, 5.678, 19.858], [2.271, 7.487, 21.519], [0.859, 9.238, 22.0], [8.774, 0.487, 23.104], [7.186, 5.379, 15.634], [3.876, 0.389, 15.752], [9.627, 4.531, 14.698], [2.192, 7.864, 15.136], [2.312, 0.018, 15.193], [6.028, 9.361, 14.644], [8.865, 7.12, 17.33], [8.352, 4.038, 15.653], [4.552, 3.742, 16.275], [5.618, 6.101, 14.256], [7.371, 7.044, 16.346], [5.833, 3.73, 17.463], [3.275, 3.505, 17.297], [7.703, 2.612, 14.969], [5.059, 9.619, 16.084], [1.052, 7.405, 17.84], [0.084, 9.226, 15.917], [0.665, 3.928, 18.335], [6.416, 7.654, 17.722], [1.987, 3.243, 14.107], [0.764, 3.801, 15.219], [8.018, 1.184, 13.899]]}, "structure_after_r2SCAN": {"cell_angstrom": [10.5, 10.5, 29.0], "elements": "Si O O O O O O O O O Si O Si O O Si Si Si O O O O Si O O O O O Si O O Si O O O Si Si O O O O O O O O Si O Si O O Si Si Si O Si Si Si Si O O Si O O Si O O O Si O O Si O O O Hf Hf Hf O O Hf Hf O O O O Hf O O O Hf O O Hf O O O Hf O O Hf Hf Hf O Hf O O O O Hf O Hf O O O Hf Hf O O O O Hf O Hf O Hf O O O O Hf O O O O O O O Hf O O O O Hf Hf O Al O O O Al O V V Al Al O O O O O O O O O Al Al", "tags": "1011111110001011000010010010010011111100010010001011111110001100110001112112111111112222111212121212212112212222211121222121221212221121112112221111111111111111111111", "positions_angstrom": [[6.914, 4.482, 11.794], [1.604, 3.578, 8.882], [9.013, 1.599, 9.878], [10.604, 3.041, 11.096], [7.79, 5.786, 12.193], [8.095, 9.747, 10.125], [6.639, 0.505, 12.184], [6.08, 4.671, 10.399], [5.584, 9.105, 10.69], [5.848, 6.997, 9.245], [1.526, 3.075, 7.349], [8.261, 9.441, 5.618], [9.19, 2.276, 11.338], [1.726, 1.472, 7.284], [9.97, 7.166, 12.099], [0.764, 8.128, 11.999], [8.939, 3.014, 6.264], [4.393, 4.19, 7.291], [9.164, 0.213, 7.741], [5.529, 4.785, 6.233], [4.373, 0.758, 10.996], [5.599, 0.946, 6.446], [9.341, 0.075, 6.123], [0.804, 9.149, 13.233], [7.541, 5.536, 7.802], [2.897, 3.779, 6.685], [4.789, 10.245, 13.701], [0.413, 10.182, 5.861], [8.28, 0.438, 9.061], [4.532, 6.836, 13.37], [4.138, 5.215, 8.524], [7.196, 8.347, 6.25], [2.062, 7.18, 12.096], [7.578, 8.361, 12.137], [1.399, 0.971, 9.909], [1.326, 8.953, 14.764], [1.527, 9.842, 9.7], [4.339, 2.268, 13.038], [1.435, 9.415, 8.101], [3.192, 10.084, 6.213], [8.231, 4.339, 5.561], [6.716, 7.186, 14.706], [5.116, 2.912, 7.987], [6.744, 0.899, 8.776], [8.421, 6.91, 9.968], [7.1, 5.345, 6.242], [7.702, 2.66, 7.288], [7.386, 6.855, 8.746], [2.943, 9.281, 10.261], [7.171, 6.848, 5.562], [1.414, 2.602, 10.234], [5.001, 5.722, 9.783], [4.94, 0.852, 12.515], [7.931, 3.265, 11.565], [4.375, 9.943, 10.036], [8.47, 7.084, 11.582], [6.992, 9.589, 11.278], [1.708, 10.411, 6.845], [7.702, 8.119, 7.779], [9.097, 1.572, 5.472], [2.96, 3.186, 12.773], [3.022, 4.808, 12.953], [4.488, 10.1, 8.442], [6.295, 1.896, 7.585], [0.518, 8.982, 10.617], [9.206, 1.253, 12.578], [5.653, 8.899, 6.268], [4.717, 10.113, 6.833], [10.487, 3.394, 6.775], [2.647, 2.922, 11.211], [3.389, 6.298, 12.362], [3.967, 6.178, 10.873], [4.594, 5.054, 23.274], [8.872, 5.058, 19.25], [2.628, 6.08, 15.968], [6.033, 8.557, 21.748], [10.304, 1.443, 17.788], [10.205, 2.094, 15.836], [1.11, 4.742, 15.853], [7.798, -0.256, 19.146], [2.532, 6.776, 19.183], [8.841, 8.399, 19.202], [6.296, 1.649, 19.611], [3.466, 5.017, 19.28], [2.152, 5.056, 23.223], [0.783, 1.556, 21.742], [9.845, 8.556, 23.274], [4.918, -0.193, 21.456], [0.976, 5.175, 19.603], [5.086, 1.299, 18.038], [6.308, 8.472, 19.61], [10.167, 6.806, 21.46], [5.034, 8.479, 17.865], [4.919, 6.805, 21.461], [3.543, 1.64, 19.244], [10.168, 3.307, 21.458], [10.33, 8.623, 17.708], [2.152, 1.557, 23.216], [1.056, 8.538, 19.506], [8.699, 3.305, 22.851], [6.036, 1.556, 21.752], [7.544, 3.451, 19.121], [9.845, 5.056, 23.274], [7.624, 6.752, 19.177], [3.712, 6.957, 17.383], [4.918, 3.305, 21.46], [2.194, -0.196, 21.26], [4.603, 1.637, 15.848], [0.784, 5.057, 21.748], [2.153, 8.56, 23.221], [3.446, 3.304, 22.848], [7.404, 1.559, 23.23], [7.446, 3.302, 21.267], [5.946, 4.394, 13.051], [2.373, 3.373, 19.222], [10.379, 5.076, 17.836], [7.446, -0.188, 21.267], [1.023, 1.436, 19.629], [7.445, 6.806, 21.266], [4.594, 8.555, 23.272], [3.446, -0.196, 22.846], [7.536, 9.887, 14.49], [6.033, 5.055, 21.75], [3.62, 8.556, 19.376], [3.448, 6.804, 22.85], [7.403, 8.56, 23.221], [6.331, -0.24, 17.799], [2.196, 3.308, 21.262], [8.747, 1.702, 19.102], [8.698, 6.806, 22.85], [9.847, 1.555, 23.271], [10.167, -0.194, 21.456], [4.514, 4.953, 15.368], [8.691, 3.66, 17.195], [4.594, 1.554, 23.274], [3.78, -0.219, 17.501], [1.075, -0.17, 17.652], [2.381, -0.222, 19.15], [7.404, 5.057, 23.223], [9.085, -0.252, 17.579], [6.383, 5.052, 19.626], [2.196, 6.806, 21.266], [0.783, 8.556, 21.746], [8.699, -0.194, 22.851], [7.265, 4.895, 15.426], [3.95, -0.117, 15.487], [9.56, 3.979, 14.31], [2.172, 7.531, 14.852], [2.306, -0.329, 15.095], [6.16, 8.888, 14.512], [9.042, 6.641, 17.107], [8.399, 3.485, 15.414], [4.697, 3.394, 16.222], [5.732, 5.738, 14.146], [7.564, 6.538, 16.122], [5.945, 3.191, 17.431], [3.361, 3.492, 17.153], [7.512, 2.189, 14.761], [5.019, 8.987, 15.818], [1.205, 6.698, 17.538], [0.078, 8.72, 15.744], [0.804, 3.274, 17.953], [6.524, 7.043, 17.459], [1.879, 2.733, 13.86], [0.645, 3.281, 14.933], [7.959, 0.812, 13.693]]}, "run_times": ["melt and quench of 2 cells with the learned potential PET-MAD, 64 runs (166 atoms): 2,394 to 5,449 s each on 4 vCPUs (AMD EPYC, Intel Xeon).", "r²SCAN relaxation, 128 runs (166 atoms): 111 to 646 s each on 16 vCPUs (AMD EPYC, Intel Xeon).", "HSE06 single point, 4 runs (166 atoms): 408 to 1,117 s each on 16 vCPUs (AMD EPYC, Intel Xeon)."]}